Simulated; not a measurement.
{"formula": "PtSnS", "space_group": "Pca2_1", "property": "Raman spectrum", "method": {"name": "harmonic modes at Γ, from force constants, Born charges and Raman tensors by perturbation theory in r²SCAN, with Placzek's formula for a powder's areas at 532 nm and 300 K, off resonance", "program": "The DFT code, with our own scripts for the modes, their symmetries and their areas", "known_error": "In our tests on 40 insulators, half of 110 measured Raman lines were met within 1.4%, and nine in ten within 7%; the line of largest area was the one that is measured strongest in 8 of 10 crystals (whose spectra we took from memory), and no efficiency was set against a measured one."}, "notes": ["Strongest means of largest area. Widths aren't calculated, and a narrow line may stand taller.", "Only a few kinds of bond are examined in naming a mode's motion, so it may also stretch others.", "Polar modes are given at their transverse frequencies, with only the Raman area that is scattered within about 15 cm⁻¹ of those. Their longitudinal and oblique waves scatter at other frequencies, and are left out of the lines, the total and the shares.", "The values leave out spin–orbit coupling."], "caution": "Some of these results are doubtful; see the notes after them.", "values": {"lines_allowed_by_symmetry": 33, "strongest_line_cm-1": 313, "strongest_line_percent_of_area": 29, "strongest_line_efficiency_1e-9_per_cm_per_sr": 9200, "total_efficiency_1e-9_per_cm_per_sr": 32000, "lines": [{"frequency_cm-1": 88, "symmetry": "B2", "area_percent_of_strongest": 10, "kinetic_energy_and_motion": "Pt 58%, Sn 39%"}, {"frequency_cm-1": 88, "symmetry": "A1", "area_percent_of_strongest": 30, "kinetic_energy_and_motion": "Pt 58%, Sn 39%"}, {"frequency_cm-1": 91, "symmetry": "A2", "area_percent_of_strongest": 3, "kinetic_energy_and_motion": "Pt 53%, Sn 42%"}, {"frequency_cm-1": 92, "symmetry": "B1", "area_percent_of_strongest": 10, "kinetic_energy_and_motion": "Pt 57%, Sn 39%"}, {"frequency_cm-1": 95, "symmetry": "A2", "area_percent_of_strongest": 3, "kinetic_energy_and_motion": "Pt 67%, Sn 31%"}, {"frequency_cm-1": 100, "symmetry": "A2", "area_percent_of_strongest": 1, "kinetic_energy_and_motion": "Pt 70%, Sn 27%"}, {"frequency_cm-1": 125, "symmetry": "A1", "area_percent_of_strongest": 10, "kinetic_energy_and_motion": "Pt 58%, Sn 41%"}, {"frequency_cm-1": 127, "symmetry": "B2", "area_percent_of_strongest": 1, "kinetic_energy_and_motion": "Pt 80%, Sn 19%"}, {"frequency_cm-1": 128, "symmetry": "B1", "area_percent_of_strongest": "<1", "kinetic_energy_and_motion": "Pt 89%"}, {"frequency_cm-1": 150, "symmetry": "A2", "area_percent_of_strongest": 1, "kinetic_energy_and_motion": "Sn 49%, Pt 48%"}, {"frequency_cm-1": 152, "symmetry": "B2", "area_percent_of_strongest": 16, "kinetic_energy_and_motion": "Sn 53%, Pt 44%"}, {"frequency_cm-1": 153, "symmetry": "A1", "area_percent_of_strongest": 58, "kinetic_energy_and_motion": "Pt 64%, Sn 34%"}, {"frequency_cm-1": 155, "symmetry": "B1", "area_percent_of_strongest": 18, "kinetic_energy_and_motion": "Sn 57%, Pt 40%"}, {"frequency_cm-1": 173, "symmetry": "A1", "area_percent_of_strongest": 5, "kinetic_energy_and_motion": "Sn 72%, Pt 19%"}, {"frequency_cm-1": 175, "symmetry": "B1", "area_percent_of_strongest": 2, "kinetic_energy_and_motion": "Sn 73%, Pt 21%"}, {"frequency_cm-1": 180, "symmetry": "A1", "area_percent_of_strongest": 6, "kinetic_energy_and_motion": "Sn 69%, Pt 25%"}, {"frequency_cm-1": 184, "symmetry": "B2", "area_percent_of_strongest": "<1", "kinetic_energy_and_motion": "Sn 75%, Pt 22%"}, {"frequency_cm-1": 187, "symmetry": "A2", "area_percent_of_strongest": "<1", "kinetic_energy_and_motion": "Sn 68%, Pt 27%"}, {"frequency_cm-1": 208, "symmetry": "B2", "area_percent_of_strongest": "<1", "kinetic_energy_and_motion": "Sn 69%, Pt 30%"}, {"frequency_cm-1": 209, "symmetry": "B1", "area_percent_of_strongest": "<1", "kinetic_energy_and_motion": "Sn 78%, Pt 21%"}, {"frequency_cm-1": 211, "symmetry": "A2", "area_percent_of_strongest": 1, "kinetic_energy_and_motion": "Sn 73%, Pt 26%"}, {"frequency_cm-1": 248, "symmetry": "A1", "area_percent_of_strongest": 7, "kinetic_energy_and_motion": "S 85%; stretches Pt–S"}, {"frequency_cm-1": 262, "symmetry": "A1", "area_percent_of_strongest": 14, "kinetic_energy_and_motion": "S 90%; stretches Pt–S"}, {"frequency_cm-1": 262, "symmetry": "B2", "area_percent_of_strongest": 8, "kinetic_energy_and_motion": "S 94%; stretches Pt–S"}, {"frequency_cm-1": 262, "symmetry": "B1", "area_percent_of_strongest": 5, "kinetic_energy_and_motion": "S 85%; stretches Pt–S"}, {"frequency_cm-1": 271, "symmetry": "A2", "area_percent_of_strongest": 6, "kinetic_energy_and_motion": "S 94%; stretches Pt–S"}, {"frequency_cm-1": 287, "symmetry": "A2", "area_percent_of_strongest": 7, "kinetic_energy_and_motion": "S 97%; stretches Pt–S"}, {"frequency_cm-1": 290, "symmetry": "B1", "area_percent_of_strongest": 11, "kinetic_energy_and_motion": "S 96%; stretches Pt–S"}, {"frequency_cm-1": 290, "symmetry": "B2", "area_percent_of_strongest": 6, "kinetic_energy_and_motion": "S 93%; stretches Pt–S"}, {"frequency_cm-1": 313, "symmetry": "A1", "area_percent_of_strongest": 100, "kinetic_energy_and_motion": "S 94%; stretches Sn–S"}, {"frequency_cm-1": 327, "symmetry": "B2", "area_percent_of_strongest": 3, "kinetic_energy_and_motion": "S 93%; stretches Sn–S"}, {"frequency_cm-1": 328, "symmetry": "A2", "area_percent_of_strongest": "<1", "kinetic_energy_and_motion": "S 92%; stretches Sn–S"}, {"frequency_cm-1": 330, "symmetry": "B1", "area_percent_of_strongest": "<1", "kinetic_energy_and_motion": "S 94%; stretches Sn–S"}], "optical_modes_by_where_symmetry_allows_them": {"Raman": "9A2", "Raman and infrared": "8A1 + 8B1 + 8B2"}, "mean_electronic_permittivity": 16.94}, "structure": {"cell": {"a": 6.165, "b": 6.174, "c": 6.144}, "sites": [["Pt", "4a", 0.0072, 0.2359, 0], ["Sn", "4a", 0.1163, 0.6334, 0.1131], ["S", "4a", 0.1196, 0.1277, 0.3787]], "relaxed_in": "r²SCAN", "starting_structure": "a calculated one from the Open Quantum Materials Database"}, "ground_state": {"method": "r²SCAN", "program": "dft", "energy_above_hull_meV_per_atom": 0, "magnetic_order": "none"}, "notes_on_the_results": {"notes": ["In the vibration at 313 cm⁻¹, with the largest move of an atom taken as 0.1 Å, the first-order changes of length include +0.01 to +0.04 Å for Pt–S (2.49 to 2.52 Å long, and changing most at 2.49) and −0.11 Å for Sn–S (2.52 Å long).", "With a least direct gap of only 0.96 eV in r²SCAN, the Raman strengths are rough, and in our test a gap of 1.2 eV gave ZnO the wrong strongest line. They grow fast as a gap narrows, so any error in the gap shows in them, and a laser of 2.33 eV that is near the real gap, or above it, gives other strengths, by resonance.", "A separate calculation of its harmonic spectrum, by frozen waves, found no imaginary mode at its own wavevectors.", "The remaining notes are on the crystal's structure and ground state.", "At its size, the gap in r²SCAN is typically 20 to 40% too narrow, by our tests, and can be under half the real one."]}, "run_times": {"this_property": ["r²SCAN DFPT Γ-point phonons, permittivity and Born charges with their ground state (12 atoms, 96 k-points, 8×8×8 k-mesh for the density and further k-points of its own for the field's response): 2.3 min on 16 vCPUs (AMD EPYC).", "r²SCAN DFPT Raman tensors and χ⁽²⁾ with their ground state (12 atoms, 4×4×4 k-mesh, 10×10×10 k-mesh for the density and further k-points of its own for the field's response): 12 min on 16 vCPUs (AMD EPYC).", "Together these used 3.9 vCPU-hours."]}}